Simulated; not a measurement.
{"formula": "ZnPSeS2", "space_group": "C2/m", "property": "one free layer's structure and bands, and the energy to peel it off the crystal", "method": {"name": "r²SCAN+rVV10, with HSE06 for the gap that is marked so", "program": "dft", "known_error": "In our tests its exfoliation energies lay within the wide scatter of measurements for three crystals and 35% under the one measurement for a fourth, the gaps of 11 monolayers were on average a fifth narrower than tunnelling spectra give on a substrate (which itself narrows them), and the ionisation energies of three dichalcogenides were within 0.15 eV of the usual values on a substrate, so that with the narrow gaps their affinities came out 0.4 to 0.6 eV too large, while wide-gap BN's ionisation energy was 1.5 eV too small. Those tests were all without HSE06."}, "notes": ["Here k is in the reciprocal vectors of the layer's cell.", "The layer's values leave out spin–orbit coupling.", "The layer was relaxed with about 14 Å of vacuum between its images, keeping its symmetry, and wasn't tested for distortions or unstable vibrations. Its cell is converged to about 0.3% by its stress, with any steps made between relaxations in fixed cells.", "The space group and the ground state are the bulk crystal's, as are the sizes of the errors in the later notes, though their warnings about the method hold for the layer too.", "The remaining notes are on the crystal's structure and ground state.", "The gap in r²SCAN+rVV10 is typically 20 to 30% too narrow, by our tests."], "caution": "Some of these results are doubtful; see the notes after them.", "structure": {"free_layer": {"layer_group_in_its_standard_setting": "c2/m11", "cell": {"a": 6.029, "b": 6.029, "gamma": 119.12}, "columns": ["element", "x", "y", "height_Å"], "atoms": [["Zn", 0.1677, 0.8323, 0.0], ["Zn", 0.8323, 0.1677, 0.0], ["P", 0.4915, 0.4915, -1.099], ["P", 0.5085, 0.5085, 1.099], ["Se", 0.8354, 0.8354, -1.72], ["Se", 0.1646, 0.1646, 1.72], ["S", 0.1675, 0.4981, -1.575], ["S", 0.4981, 0.1675, -1.575], ["S", 0.5019, 0.8325, 1.575], ["S", 0.8325, 0.5019, 1.575]], "relaxed_in": "r²SCAN+rVV10"}, "bulk_crystal": {"cell": {"a": 6.109, "b": 10.396, "c": 6.917, "beta": 106.89}, "sites": [["Zn", "4g", 0, 0.1693, 0], ["P", "4i", 0.4376, 0, 0.8336], ["Se", "4i", 0.2464, 0, 0.2564], ["S", "8j", 0.2442, 0.3345, 0.2394]], "relaxed_in": "r²SCAN+rVV10", "starting_structure": "a calculated one, made by putting other elements into a structure from the Materials Project or the Crystallography Open Database and relaxing it with the learned potential PET-OMat"}}, "values": {"exfoliation_energy_meV_per_Å2": 16.1, "exfoliation_energy_meV_per_atom": 51, "exfoliation_energy_from_a_better_stacking_meV_per_Å2": 16.6, "layer_band_gap_eV": 2.41, "layer_gap_is_direct": false, "layer_least_direct_gap_eV": 2.6, "layer_valence_top_at": "a point near k = (0.32, 0.32)", "layer_conduction_bottom_at": "Γ", "layer_band_gap_hse06_eV": 3.03, "layer_ionisation_energy_eV": 6.1, "layer_electron_affinity_eV": 3.7, "layer_magnetic_order": "none", "layer_thickness_between_outermost_nuclei_Å": 3.44, "layer_strain_when_freed_percent": 0.0, "layer_spacing_in_the_crystal_Å": 6.62, "shortest_contact_between_layers_Å": 3.82}, "ground_state": {"method": "r²SCAN+rVV10", "program": "dft", "energy_above_hull_meV_per_atom": 5, "magnetic_order": "none"}, "notes_on_the_results": {"notes": ["By an estimate from runs of rigid layers, the crystal would gain 0.5 meV/Å² by sliding its layers to another stacking.", "Where the edges lie is less sure than the gap, since other valleys may come close.", "In HSE06, by the DFT code, at the same positions and without spin–orbit coupling, the layer's gap is 3.03 eV, indirect by 0.23 eV. The crystal's gap in HSE06 is 2.79 eV.", "The shortest contact between the crystal's layers is P–Se, which may be partly a chemical bond, unlike those in the van der Waals crystals of our tests."]}, "run_times": {"this_property": ["r²SCAN+rVV10 single point, 9 runs (10 atoms): from 9 s to 13 s (both of those: 4×4×4 k-mesh) on 4 vCPUs (AMD EPYC), summing to 97 s.", "r²SCAN+rVV10 relaxation in a fixed cell, 3 runs (10 atoms, 16 k-points, cell with vacuum, 6 steps): 8 to 10 s each on 16 vCPUs (AMD EPYC), summing to 27 s.", "r²SCAN+rVV10 single point with band energies, 2 runs (10 atoms, 16 k-points, cell with vacuum): 7 s (bands at 22 k-points) and 14 s (bands at 50 k-points) on 16 vCPUs (AMD EPYC).", "r²SCAN+rVV10 single point with band energies (10 atoms, 16 k-points, bands at 11 k-points, cell with vacuum): 17 s on 4 vCPUs (AMD EPYC).", "HSE06 single point with band energies (10 atoms, 30 k-points, bands at 4 k-points): 21 s on 32 vCPUs (AMD EPYC).", "HSE06 single point with band energies (10 atoms, 48 k-points, bands at 5 k-points): 26 s on 16 vCPUs (Intel Xeon Platinum 8488C).", "Together these used 39 vCPU-minutes."]}}